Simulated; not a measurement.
{"formula": "ScGe2", "space_group": "I4_1/amd", "property": "electric field gradients and quadrupole couplings", "method": {"name": "r²SCAN", "program": "dft", "known_error": "In our tests on 74 crystals, 83 quadrupole couplings of various elements lay typically 10% from the measured ones, and within 25% four times in five, though small ones can be far off."}, "notes": ["The gradients are for atoms at rest. Vzz is the tensor's principal value of largest size. A coupling is the size of eQVzz/h, for the isotope's tabulated quadrupole moment Q (Stone, IAEA, INDC(NDS)-0833, 2021). A site's number counts its element's sites in the structure's order."], "caution": "Some of these results are doubtful; see the notes after them.", "values": {"sites": {"Sc": {"Vzz_1e21_V_per_m2": -0.57, "asymmetry": 0.79, "Vzz_axis": "at right angles to c", "isotope": "45Sc", "quadrupole_coupling_size_MHz": 3.03, "highest_NQR_line_MHz": 0.606}, "Ge1": {"Vzz_1e21_V_per_m2": -11.0, "asymmetry": 0.0, "isotope": "73Ge", "quadrupole_coupling_size_MHz": 52.3, "highest_NQR_line_MHz": 8.72}, "Ge2": {"Vzz_1e21_V_per_m2": -11.6, "asymmetry": 0.0, "isotope": "73Ge", "quadrupole_coupling_size_MHz": 55.0, "highest_NQR_line_MHz": 9.17}, "Ge3": {"Vzz_1e21_V_per_m2": 10.8, "asymmetry": 0.81, "isotope": "73Ge", "quadrupole_coupling_size_MHz": 51.4, "highest_NQR_line_MHz": 8.09}}}, "structure": {"origin_choice": 2, "cell": {"a": 3.821, "c": 30.24}, "sites": [["Sc", "8e", 0, 0.25, 0.0516], ["Ge", "4a", 0, 0.75, 0.125], ["Ge", "4b", 0, 0.25, 0.375], ["Ge", "8e", 0, 0.25, 0.2223]], "relaxed_in": "r²SCAN", "starting_structure": "a calculated one from the Alexandria database"}, "ground_state": {"method": "r²SCAN", "program": "dft", "energy_above_hull_meV_per_atom": 24, "magnetic_order": "none"}, "notes_on_the_results": {"notes": ["At Ge1, Ge2 and Ge3, a coarser mesh of k-points may change the gradient by up to a quarter, or by 0.04 × 10²¹ V/m² where it is small.", "Where the asymmetry is near 1, Vzz's sign and axis say little."]}, "run_times": {"this_property": ["r²SCAN single point with electric field gradients (12 atoms, 1,152 k-points): 13 s on 16 vCPUs (AMD EPYC).", "r²SCAN single point with electric field gradients (12 atoms, 400 k-points): 16 s on 4 vCPUs (AMD EPYC).", "Together these used 4.5 vCPU-minutes."]}}